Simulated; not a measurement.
{"formula": "Ba6SbSe4", "space_group": "Cmcm", "property": "core-level shift in X-ray photoemission", "of": {"line": "Sb 3d", "reference": "antimony, in space group 166"}, "method": {"name": "r²SCAN without spin–orbit coupling, with a core electron lifted to the Fermi level on one atom in a supercell of 110 atoms, and the valence electrons relaxed (ΔSCF). Our own script subtracts the reference crystal's result", "program": "VASP 6.6.1", "known_error": "Our only tests on magnets were ten lines of Fe, Co, Ni, NiO, Co₃Sn₂S₂, CuBi₂O₄ and VN (to which r²SCAN gives moments), of which divalent Cu's lay 1.5 eV below the measured one, and the others from 0.7 below to 0.4 above, while in ionic oxides without moments most lines were about 1 eV too high."}, "notes": ["A positive shift is a higher binding energy than the reference's. The initial-state part is from the level's depth in the ground state, and the screening part is positive where the hole is screened less well than in the reference. Satellites, vibrations and surfaces are left out.", "The level's depth is from the crystal's own cell, and the screening part from two runs of the supercell with the same settings, with the hole and without. There the hole's atom is a species of its own, and the others may have softer PAW files.", "The reference was calculated at its measured structure.", "The remaining notes are on the crystal's structure and ground state.", "r²SCAN+rVV10 can give a metal moments that are too large, or that the real one lacks, and can choose the wrong order."], "caution": "The crystal's structure or ground state is in some doubt; see the notes after the results.", "values": {"binding_energy_from_the_fermi_level_eV": 527.08, "binding_energy_shift_eV": -1.12, "initial_state_part_eV": -1.51, "screening_part_eV": 0.4, "counted_from": "the Fermi level", "reference_counted_from": "the Fermi level"}, "structure": {"cell": {"a": 4.748, "b": 15.308, "c": 23.603}, "sites": [["Ba", "4a", 0, 0, 0], ["Ba", "4c", 0, 0.1732, 0.25], ["Ba", "8f", 0, 0.2727, 0.5858], ["Ba", "8f", 0, 0.4543, 0.1654], ["Sb", "4c", 0, 0.8403, 0.25], ["Se", "8f", 0, 0.0921, 0.1233], ["Se", "8f", 0, 0.3619, 0.0415]], "relaxed_in": "r²SCAN+rVV10", "starting_structure": "a calculated one from the Alexandria database"}, "ground_state": {"method": "r²SCAN+rVV10", "program": "our DFT code", "energy_above_hull_meV_per_atom": 34, "magnetic_order": "ferromagnetic", "kind_of_order_is_decided_in_this_method": false}, "notes_on_the_results": {"notes": ["The spins were started in the crystal's ferromagnetic order. The reference, antimony, is calculated with no moments allowed, so any shift includes what the moments themselves do.", "The remaining notes are on the crystal's structure and ground state.", "The magnetic order is undecided, since a rougher run with opposed spins, which are slight within the atomic spheres, ended near or below parallel spins and wasn't followed up.", "The ground state's bands, in r²SCAN+rVV10, touch or overlap only slightly, and that functional can close a real gap."]}, "run_times": {"this_property": ["VASP, r²SCAN ground state with its core levels, 2 runs: 48 s (2 atoms, 3,584 k-points) and 76 min (22 atoms, 225 k-points, spin-polarised) on 16 vCPUs.", "VASP, r²SCAN ΔSCF core-level binding energy from a ground state and a core-hole run, 2 runs: 2.2 min (32 atoms, 3×3×3 k-mesh) and 2.4 h (110 atoms, 8 k-points, spin-polarised) on 16 vCPUs (AMD EPYC).", "Together these used 60 vCPU-hours.", "Its runs, timed or not, include those on its reference."]}}